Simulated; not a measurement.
{"formula": "MnS", "space_group": "P4/nmm", "property": "relaxed structure and ground state", "method": {"name": "AM05", "program": "VASP 6.6.1", "in_general": "The crystal is relaxed with density functional theory in VASP, a plane-wave PAW code, using AM05, a GGA functional, with spin. DFT starts from a learned potential's guess (PET-MAD or PET-OMat) where that lies near the starting structure, and from the starting structure too where the guess goes far. A few collinear magnetic orders are tried wherever a moment survives, and the relaxation keeps the starting symmetry unless such an order lowers it. All this is at 0 K, for perfectly ordered crystals, without zero-point energy, spin–orbit coupling, a Hubbard U or long-range dispersion forces. VASP gives the energies, forces and stresses, and our own optimiser moves the atoms and the cell, with the stress corrected for the finite cutoff.", "caveats": ["The ground state's runs didn't search the filling of the open d or f shell, so a state of lower energy, perhaps with a gap, may have been missed."]}, "structure": {"origin_choice": 2, "cell": {"a": 3.26, "c": 9.387}, "sites": [["Mn", "2c", 0.25, 0.25, 0.0818], ["S", "2c", 0.25, 0.25, 0.8436]], "relaxed_in": "AM05", "starting_structure": "a measured one from the Crystallography Open Database", "before_relaxation": {"space_group": "Fm-3m", "cell": {"a": 5.224}, "sites": [["Mn", "4a", 0, 0, 0], ["S", "4b", 0.5, 0.5, 0.5]]}}, "values": {"volume_Å3_per_atom": 24.94, "density_g_per_cm3": 2.9, "band_gap_eV": 0.0, "magnetic_order": "antiferromagnetic", "net_spin_moment_μB_per_formula_unit": 0.0, "largest_atomic_spin_moment_μB": 2.98}, "measured": ["The calculation began from the structure of COD 9008675 (Wyckoff, Crystal Structures, volume 1, 1963)."], "notes_on_the_results": {"notes": ["Relaxed MnS: space group P4/nmm, 4 atoms in the primitive cell, 24.94 Å³ per atom, 2.90 g/cm³", "The crystal began in space group Fm-3m with 2 atoms in the primitive cell, and lost some of that symmetry.", "Neighbours: Mn has 5 S (1 at 2.24 and 4 at 2.41 Å) and 4 Mn at 2.77 Å. S has 5 Mn (1 at 2.24 and 4 at 2.41 Å).", "The strongest bonds, judged by their lengths, form layers, and the shortest contact between those is S–S at 6.85 Å.", "DFT ends in this structure both from the starting structure and from a learned potential's guess.", "Elemental S couldn't be calculated in AM05, so there is no formation energy.", "Magnetism: antiferromagnetic, with no net moment. Spins are opposed in all of the Mn–Mn pairs at 2.77 Å and in none at 3.26 Å. The spins form (001) layers 1.5 to 7.9 Å apart, two up and two down. In the usual cubic axes of the undistorted crystal, they are (100) layers. The pairs that S bridges at over 140° are Mn–S–Mn at 4.61 Å (146°), all parallel. The moments within atomic spheres, whose radii are about 0.4 of each atom's shortest bond and so grow with it, are Mn ±2.98 μB.", "This is the lowest state found from 14 collinear starts. On one structure from earlier in the search, far from the final one, rougher runs with fewer k-points give the states these energies in meV per Mn, by the share of pairs that are opposed: all of bridged Mn–Mn at 4.67 Å and 2/5 of other Mn–Mn at 4.67 Å (4.2 μB on Mn), −22; all of bridged Mn–Mn at 4.67 Å and 3/5 of other Mn–Mn at 4.67 Å (4.2 μB on Mn), −21; none of bridged Mn–Mn at 4.67 Å and 4/5 of other Mn–Mn at 4.67 Å (4.3 μB on Mn), −12.5; this order (half of bridged Mn–Mn at 4.67 Å and 3/10 of other Mn–Mn at 4.67 Å), −12.3; parallel (4.3 μB on Mn), 0. With each relaxed and with the full k-points, this state lies 247 meV per Mn below parallel spins. The order that is lowest in the list ends 46 meV per Mn above this one. The list leaves out further states, from −7.1 up.", "This order ends lower than in the list, after a relaxation that strains the crystal by up to 35.9% and shifts atoms by up to 1.75 Å.", "Band gap (AM05): none, so it is a metal. The density of states at the Fermi level, averaged over about 0.1 eV, is 0.34 per eV per atom."]}, "run_times": {"this_calculation": ["VASP, AM05 single point, 19 runs (spin-polarised): from 14 s (2 atoms, 6×6×6 k-mesh, light settings) to 28 min (8 atoms, 432 k-points, light settings) on 16 vCPUs, summing to 51 min.", "The learned potential PET-OMat, finite-difference Hessian to precondition DFT's relaxation, 25 runs: from 7 s (8 atoms) to 12 s (4 atoms) on 4 vCPUs, summing to 3.8 min.", "VASP, AM05 relaxation, 22 runs (spin-polarised): from 25 s (2 atoms, 12×12×12 k-mesh, 2 steps) to 4.2 h (8 atoms, 128 k-points, 10 steps) on 16 vCPUs, summing to 17 h.", "VASP, AM05 relaxation, unconverged, 3 runs (4 atoms, spin-polarised, 26 steps): from 13 min (36 k-points) to 21 min (32 k-points) on 16 vCPUs, summing to 47 min.", "VASP, AM05 single point with band energies (8 atoms, 288 k-points, bands at 70 k-points, spin-polarised): 35 min on 16 vCPUs (Intel Xeon).", "Together these used 310 vCPU-hours."]}}